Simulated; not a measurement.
{"formula": "CaCu3Cr2Sb2O12", "space_group": "Pn-3", "property": "Mössbauer parameters", "of": {"nucleus": "121Sb"}, "method": {"name": "r²SCAN", "program": "dft", "known_error": "In our tests its isomer shifts missed 16 measured ones by 0.5 mm/s on average, and its quadrupole couplings missed 83 measured ones of various elements, three of them Sb's, by 10% in the median."}, "notes": ["The parameters are for atoms at rest. Velocities are for the γ ray of 37.13 keV. They are calculated without the U, on the structure and in the magnetic order that r²SCAN+U gave. The coupling is eQVzz, for the ground level's tabulated quadrupole moment Q of −543 mb (Stone, IAEA, INDC(NDS)-0833, 2021).", "The hyperfine field rests on the calculated magnetic order, leaves out its orbital and dipolar parts, and isn't given as a value. At Sb in Pd₂MnSb it was 15% too large (Phys. Rev. C 13, OSTI 7362589).", "The isomer shift is against InSb, from the density at the nucleus by a straight line that is fitted to the measured shifts of 16 sites. In our tests that line put InSb itself at +0.47 mm/s, and not at zero. How well it ranks similar crystals hasn't been tested.", "Spin–orbit coupling is left out, which can move the gradients at and beside Sb. In our tests it moved some heavy elements' by next to nothing, and Bi's in Bi₂Se₃ by over half.", "The gradients are those of the magnetic state, whose order, uneven filling of the orbitals or slight distortion can give a site a gradient or an asymmetry that the structure's symmetry forbids.", "The remaining notes are on the crystal's structure and ground state.", "In our tests on ten oxides and oxychlorides of divalent Cu, the gap in r²SCAN with a U missed measured ones by 0.4 eV on average, and was from 1.0 too narrow to 0.4 too wide.", "r²SCAN+U can choose the wrong magnetic order, or give one to a crystal that really has none."], "caution": "The crystal's structure or ground state is in some doubt; see the notes after the results.", "structure": {"origin_choice": 2, "cell": {"a": 7.462}, "sites": [["Ca", "2a", 0.25, 0.25, 0.25], ["Cu", "6d", 0.25, 0.75, 0.75], ["Cr", "4b", 0, 0, 0], ["Sb", "4c", 0.5, 0.5, 0.5], ["O", "24h", 0.054, 0.5731, 0.7504]], "relaxed_in": "r²SCAN+U (U = 3 eV on Cu and 1 eV on Cr)", "starting_structure": "a calculated one from the Open Quantum Materials Database"}, "values": {"sites": {"Sb": {"isomer_shift_mm_per_s": 8.16, "quadrupole_coupling_mm_per_s": 0.69, "Vzz_1e21_V_per_m2": -1.58, "asymmetry": 0, "Vzz_axis": "along ⟨111⟩", "contact_hyperfine_field_T": null}}}, "ground_state": {"method": "r²SCAN+U", "program": "dft", "energy_above_hull_meV_per_atom": 0, "magnetic_order": "ferrimagnetic"}, "notes_on_the_results": {"notes": ["At Sb the calculation gives a contact hyperfine field of +18.1 T, counted as positive along the crystal's net spin moment.", "By Löwdin's projections, Sb's valence shell holds 0.98 s and 1.81 p electrons, of which the p orbital along the axis of Vzz holds 0.61 electrons, and the two across it 0.60 each on average. These counts move charge from anions to cations, so they compare only between sites with like neighbours, and to about 0.03 electron. In our tests an imbalance of under 0.2 electron followed the gradient poorly. In a few test crystals an s electron was worth about −19 mm/s of shift, and a p electron +1.", "The remaining notes are on the crystal's structure and ground state.", "The electrons with a U may settle in several states, and this is the lowest that a search found in this cell."]}, "run_times": {"this_property": ["r²SCAN single point (40 atoms, 3×3×3 k-mesh, spin-polarised): 49 s on 4 vCPUs (AMD EPYC).", "r²SCAN single point, 2 runs (40 atoms, 5×5×5 k-mesh, spin-polarised): 36 to 40 s each on 16 vCPUs (AMD EPYC).", "r²SCAN single point with electric field gradients (40 atoms, 5×5×5 k-mesh, spin-polarised): 42 s on 16 vCPUs (AMD EPYC).", "Together these used 35 vCPU-minutes."]}}